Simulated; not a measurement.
{"formula": "Cr2O3", "space_group": "R-3c", "property": "the electronic and static permittivities, Born charges and optical vibrations at Γ", "method": {"name": "the dielectric response, starting from the crystal as relaxed in r²SCANh", "program": "our DFT code", "run_in": "PBEsol+U", "as_run": ["Perturbation theory here doesn't take r²SCANh with spin, so the crystal was relaxed again in PBEsol+U, with a U of 2.8 eV on Cr. Its cell is then 0.5% larger, and its gap on the k-mesh is 2.66 eV."], "in_general": "Perturbation theory gives the electronic permittivity and Born charges, without dispersion corrections. Where it can't take the ground state's functional, the crystal is relaxed in another. Harmonic vibrations give the ions' part. Against measurements, r²SCAN's electronic permittivity was typically 5% off (HSE06's 2%), at worst 31% high or 66% low, and the top frequency 3%. Across 120 crystals, r²SCAN's static permittivity was typically 4% off below 20, and 21% above. Our DFT code gives the electrons' response and force constants. A repeat uses VASP. Our own scripts take slopes where VASP gives only forces or Berry phases, impose symmetry and sum rules, find the modes, and apply Gonze and Lee's formulas.", "caveats": ["In our tests on other crystals, without a U, PBEsol's electronic permittivity was typically 10% above measurement, and more at narrow gaps."]}, "notes": ["Our DFT code calculated the response to a field and the vibrations at Γ by perturbation theory in PBEsol+U, for the relaxed crystal, in its magnetic order."], "values": {"electronic_permittivity": 6.67, "static_permittivity": 11.2, "refractive_index": 2.582, "birefringence": 0.07, "lowest_optical_vibration_at_Γ_in_cm⁻¹": 257, "highest_vibration_at_Γ_without_the_longitudinal_shift_in_cm⁻¹": 658, "highest_vibration_at_Γ_with_the_longitudinal_shift_in_cm⁻¹": 710}, "structure": {"cell": {"a": 4.946, "c": 13.593}, "sites": [["Cr", "12c", 0, 0, 0.1527], ["O", "18e", 0.3061, 0, 0.25]], "relaxed_in": "r²SCANh", "starting_structure": "a measured one from the Crystallography Open Database"}, "notes_on_the_results": {"notes": ["Perturbation theory here doesn't take r²SCANh with spin, so the crystal was relaxed again in PBEsol+U, with a U of 2.8 eV on Cr. Its cell is then 0.5% larger, and its gap on the k-mesh is 2.66 eV. In our tests on other crystals, without a U, PBEsol's electronic permittivity was typically 10% above measurement, and more at narrow gaps.", "Electronic permittivity ε∞, with the ions held: 6.55 in the plane of a and b and 6.91 along c, with a mean of 6.67. Well below the gap and above the vibrations, the mean gives a refractive index of 2.582, and the birefringence is 0.070, with the higher index for a field along c.", "Born charges in e, as means over directions: Cr +3.06, O −2.04 (principal values −2.81, −2.34 and −0.97).", "Static permittivity, with the ions free and the cell held: 10.6 in the plane of a and b and 12.4 along c, with a mean of 11.2. Of the 4.51 that the ions add to the mean, 2.01 comes from the vibration at 532 cm⁻¹ (kinetic energy 80% O and 20% Cr), 1.50 from that at 530 cm⁻¹ (82% O and 18% Cr) and 0.64 from that at 609 cm⁻¹ (89% O and 11% Cr). The lowest vibration that adds 0.1 or more is at 403 cm⁻¹ (87% O and 13% Cr), and adds 0.33. The polar vibrations' mean frequency, weighted by what each adds and taken over inverse squares, is 525 cm⁻¹.", "Optical vibrations at Γ, without the longitudinal shift, run from 257 to 658 cm⁻¹, and number 27. The lowest one's kinetic energy is 94% Cr, and the highest one's 100% O. With the field that a long polar wave brings, the highest frequency in any direction is 710 cm⁻¹, and that vibration's kinetic energy is 72% O and 28% Cr."]}, "run_times": {"this_calculation": ["Our DFT code, PBEsol+U single point, 2 runs (10 atoms, spin-polarised): 8 s (100 k-points) and 25 s (432 k-points) on 4 vCPUs (Intel Xeon).", "Our DFT code, PBEsol+U relaxation (10 atoms, 100 k-points, spin-polarised, 5 steps): 23 s on 4 vCPUs (Intel Xeon).", "Our DFT code, PBEsol+U single point with band energies, 3 runs (10 atoms, 432 k-points, spin-polarised): from 26 s (bands at 41 k-points) to 40 s (bands at 92 k-points) on 4 vCPUs (Intel Xeon), summing to 93 s.", "Our DFT code, PBEsol+U DFPT Γ-point phonons, permittivity and Born charges with their ground state (10 atoms, 196 k-points, spin-polarised): 3.0 min on 16 vCPUs (AMD EPYC).", "Together these used 58 vCPU-minutes."]}}